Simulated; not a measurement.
{"title": "Infrared bands of the groups that end α-cristobalite SiO₂(101) with 4.9 OCH₃ per nm²", "sort": "a face's ending", "surface": "α-cristobalite SiO₂(101) with 4.9 OCH₃ per nm²", "series": [{"series": "faces that are ended with OCH₃", "what_changes": "the surface", "here": "α-cristobalite SiO₂(101) with 4.9 OCH₃ per nm²"}], "method": {"structures": "The slab was cut from the bulk crystal, with two sheets of tetrahedra. Its lowest layers are held at the bulk's places, and their cut bonds are capped with H. Its top was annealed with the learned potential PET-MAD-S 1.6, and r²SCAN+rVV10 then chose among several forms. r²SCAN+rVV10 in our DFT code relaxed the slab. The periodic cell is 12.86 by 12.86 Å at 99°, with about 10 Å of vacuum along z. For this record each method relaxed all but the 40 held atoms again, in that same cell, by our quasi-Newton optimiser on VASP's forces, to 0.015 eV/Å unless a doubt says otherwise.", "dft": "Plane-wave PAW DFT in VASP 6.6.1, with a cutoff of 520 eV, the Γ point alone, Gaussian smearing of 0.01 eV, a dipole correction, and no spin unless a note says so. A value is r²SCAN+rVV10's unless it names another method.", "vibrations": "Each method's force constants are from central differences of its forces, at ±0.03 Å, or ±0.015 Å for an H on C, N, O, F or another H. Only the atoms whose positions are listed move: the top's ending groups, and usually the atoms that hold them. The others are held in place, and atoms that a translation of the slab relates share their constants.", "bands": "A band gathers nearby modes with one assignment, and gives their summed intensity and their mean wavenumber, weighted by the intensities of r²SCAN+rVV10's modes. Another method's modes, and those with every moving H replaced by D, are matched by overlap, and left out where that is poor. Modes under 300 cm⁻¹ aren't given, nor the slab's own, nor most that are dark because like groups move out of phase. A band's coupling is the kinetic energy that the held neighbours would have as free masses, as a share of its own. It's stated from 4%, where the band is less sure, and the band is left out from 8%, or from 30% for a ligand's own motion. Some that are given still lie among the slab's own phonons, and would mix with them.", "assignments": "Our code makes the assignments, by each bond's share of the potential energy and the bends' kinetic energies. Shares are rough for bends, and for bonds in a ring or a bridge, so a name with a share under half is unsure too. “On” lists a group's bonded neighbours, and a dash says nothing of a bond's order. Symmetric and antisymmetric compare a bridge's bonds to like atoms, and otherwise the like bonds of the atom that is named first. A force constant is the Cartesian one between the bond's two atoms, along the bond, and not a valence one.", "intensities": "An intensity is the usual double-harmonic one, per mole of cells, for only the named directions of the field. The normal one is from the slope of the whole cell's dipole, so it includes the slab's screening, and is that for a field in the vacuum. The in-plane one sums both directions, from PBEsol's Born charges by perturbation theory, with no dipole correction. These are rough on so few k-points, and what their sum misses zero by is taken off the slab's own heavy atoms. ", "anharmonicity": "“With anharmonicity” is an estimate for stretches of H, which takes each bond as a Morse oscillator whose exponent is from DFT's forces at ±0.06 Å, with one exponent for all of a carbon's H. It's rough for hydrogen-bonded groups."}, "known_errors": ["Against 27 measured bands of groups on oxides and nitrides, mostly as powders or films, r²SCAN+rVV10's wavenumbers (with anharmonicity for stretches of H, and otherwise harmonic) are a median 1.5% off, or 27 cm⁻¹, with 11 too high. 25 are within 6%, and the worst is 9% off. Of 24 differences of 20 cm⁻¹ or more between like bands, 19 have the right sign, and their median error is 60%. 2 more measured bands couldn't be matched with a calculated one. 1 hadn't finished, and couldn't turn the verdict. That missed our marks, which were a median of 2.5%, nine in ten within 6%, four signs in five, and differences to 50%.", "Intensities weren't checked on surfaces. In 21 measured bands of 8 small gases, r²SCAN+rVV10's are a median 18% off, and lie between 0.7 and 1.6 times the measured ones, which are themselves unsure by 10 to 20%.", "On 10 structures, letting one more shell of atoms move moved the bands above 1200 cm⁻¹ by a median of under 0.1% (at most 0.9%), and moved or split the lower ones by a median 0.7% (at most 7.4%). The former's intensities of over 10 km/mol changed by a median of under 1% (at most 87%).", "On 10 structures, a cutoff of 800 eV with finer grids (or on a metal a finer k-mesh and semicore shells) moved the bands above 1200 cm⁻¹ by a median 0.4% (at most 0.9%), and moved or split the lower ones by a median 0.2% (at most 2.1%). The former's intensities of over 10 km/mol changed by a median 3% (at most 25%).", "Wavenumbers are unscaled, and are for this one structure at rest, with its periodic images moving in phase. Overtones, Fermi resonances, line widths, temperature, other conformers and sites, and coupling to groups that are held are all left out."], "on_this_surface": {"moving_atoms": "Si₈C₈H₂₄O₈", "modes_given": "80 of 144", "bands": [{"assignment": "antisymmetric C–H stretch of CH₃ on O", "at": "C101 C102 C103 C104 C121 C122 C123 C124", "modes": 16, "harmonic_per_cm": {"r²SCAN+rVV10": 3086, "rev-vdW-DF2": 2995, "PBEsol": 3007}, "range_per_cm": [3071, 3107], "by_field_per_cm": {"normal": 3098, "in_plane": 3083}, "with_anharmonicity_per_cm": 2957, "harmonic_with_D_per_cm": 2290, "normal_intensity_km_per_mol": {"r²SCAN+rVV10": 84, "rev-vdW-DF2": 78, "PBEsol": 60}, "in_plane_intensity_km_per_mol": {"PBEsol": 270}, "bond_Å": {"r²SCAN+rVV10": 1.093, "rev-vdW-DF2": 1.102, "PBEsol": 1.104}, "force_constant_eV_per_Å2": 29.9}, {"assignment": "symmetric C–H stretch of CH₃ on O", "at": "C101 C102 C103 C104 C121 C122 C123 C124", "modes": 8, "harmonic_per_cm": {"r²SCAN+rVV10": 3001, "rev-vdW-DF2": 2916, "PBEsol": 2926}, "range_per_cm": [2995, 3005], "with_anharmonicity_per_cm": 2872, "harmonic_with_D_per_cm": 2150, "normal_intensity_km_per_mol": {"r²SCAN+rVV10": 130, "rev-vdW-DF2": 120, "PBEsol": 130}, "in_plane_intensity_km_per_mol": {"PBEsol": 210}, "bond_Å": {"r²SCAN+rVV10": 1.094, "rev-vdW-DF2": 1.104, "PBEsol": 1.105}, "force_constant_eV_per_Å2": 29.5}, {"assignment": "antisymmetric deformation of CH₃ on O", "at": "C101 C102 C103 C104 C121 C122 C123 C124", "mixed_with": "umbrella of CH₃ on O (6%)", "modes": 16, "harmonic_per_cm": {"r²SCAN+rVV10": 1489, "rev-vdW-DF2": 1444, "PBEsol": 1426}, "range_per_cm": [1482, 1504], "by_field_per_cm": {"normal": 1484, "in_plane": 1492}, "harmonic_with_D_per_cm": 1072, "normal_intensity_km_per_mol": {"r²SCAN+rVV10": 35, "rev-vdW-DF2": 29, "PBEsol": 40}, "in_plane_intensity_km_per_mol": {"PBEsol": 84}}, {"assignment": "umbrella of CH₃ on O", "at": "C101 C102 C103 C104 C121 C122 C123 C124", "mixed_with": "antisymmetric deformation of CH₃ on O (10%)", "modes": 8, "harmonic_per_cm": {"r²SCAN+rVV10": 1472, "rev-vdW-DF2": 1429, "PBEsol": 1409}, "range_per_cm": [1468, 1475], "harmonic_with_D_per_cm": 1112, "normal_intensity_km_per_mol": {"r²SCAN+rVV10": 0.8, "rev-vdW-DF2": 1.1, "PBEsol": 0.8}, "in_plane_intensity_km_per_mol": {"PBEsol": 1.3}}, {"assignment": "rock of CH₃ on O", "at": "C101 C102 C103 C104 C121 C122 C123 C124", "modes": 16, "harmonic_per_cm": {"r²SCAN+rVV10": 1214, "rev-vdW-DF2": 1176, "PBEsol": 1176}, "range_per_cm": [1175, 1216], "normal_intensity_km_per_mol": {"r²SCAN+rVV10": 290, "rev-vdW-DF2": 270, "PBEsol": 580}, "in_plane_intensity_km_per_mol": {"PBEsol": 380}}, {"assignment": "O–C stretch of CH₃ on O", "at": "C101 C102 C103 C104 C121 C122 C123 C124", "share_percent": 64, "mixed_with": "Si–O stretch of O on C and Si (21%)", "modes": 8, "harmonic_per_cm": {"r²SCAN+rVV10": 1136, "rev-vdW-DF2": 1102, "PBEsol": 1121}, "range_per_cm": [1107, 1139], "by_field_per_cm": {"normal": 1139, "in_plane": 1131}, "harmonic_with_D_per_cm": 1158, "normal_intensity_km_per_mol": {"r²SCAN+rVV10": 560, "rev-vdW-DF2": 520, "PBEsol": 170}, "in_plane_intensity_km_per_mol": {"PBEsol": 210}, "bond_Å": {"r²SCAN+rVV10": 1.427, "rev-vdW-DF2": 1.433, "PBEsol": 1.422}, "force_constant_eV_per_Å2": 20.9}, {"assignment": "Si–O stretch of O on C and Si", "at": "O97 O98 O99 O100 O117 O118 O119 O120", "share_percent": 61, "mixed_with": "O–C stretch of CH₃ on O (27%); motion of the slab's own bonds (10%)", "coupling_percent": 5, "modes": 8, "harmonic_per_cm": {"r²SCAN+rVV10": 834, "rev-vdW-DF2": 806, "PBEsol": 819}, "range_per_cm": [821, 850], "by_field_per_cm": {"normal": 850, "in_plane": 828}, "harmonic_with_D_per_cm": 798, "normal_intensity_km_per_mol": {"r²SCAN+rVV10": 180, "rev-vdW-DF2": 170, "PBEsol": 190}, "in_plane_intensity_km_per_mol": {"PBEsol": 440}, "bond_Å": {"r²SCAN+rVV10": 1.619, "rev-vdW-DF2": 1.632, "PBEsol": 1.627}, "force_constant_eV_per_Å2": 26.8}], "agreement": "rev-vdW-DF2's wavenumbers lie a mean 3.0% below r²SCAN+rVV10's, and it agrees on the order of 2 of 2 pairs of bands 20 to 200 cm⁻¹ apart. PBEsol's wavenumbers lie a mean 2.8% below r²SCAN+rVV10's, and it agrees on the order of 2 of 2 pairs of bands 20 to 200 cm⁻¹ apart.", "positions_Å": "Si73 5.04 7.37 11.07; Si74 14.17 10.54 11.07; Si75 8.77 4.20 11.07; Si76 -0.36 1.02 11.07; Si81 18.01 12.29 11.57; Si82 3.48 2.77 11.57; Si83 8.88 9.12 11.56; Si84 12.61 5.94 11.57; O97 5.15 7.95 12.58; O98 14.28 11.13 12.58; O99 8.88 4.78 12.58; O100 -0.25 1.61 12.58; C101 5.44 7.15 13.72; C102 14.56 10.32 13.72; C103 9.15 3.98 13.72; C104 0.03 0.80 13.72; H105 15.52 9.80 13.61; H106 0.99 0.29 13.60; H107 6.40 6.63 13.60; H108 10.11 3.46 13.61; H109 5.49 7.81 14.59; H110 14.62 10.98 14.59; H111 9.20 4.64 14.59; H112 0.09 1.46 14.59; H113 -0.76 0.06 13.89; H114 8.36 3.24 13.88; H115 13.77 9.59 13.89; H116 4.65 6.41 13.89; O117 17.73 11.74 13.06; O118 3.20 2.22 13.06; O119 8.60 8.57 13.06; O120 12.33 5.39 13.06; C121 18.73 11.08 13.85; C122 4.19 1.57 13.85; C123 9.60 7.91 13.85; C124 13.33 4.74 13.85; H125 18.91 10.08 13.47; H126 4.38 0.56 13.47; H127 9.78 6.90 13.47; H128 13.51 3.73 13.47; H129 19.67 11.65 13.84; H130 5.13 2.13 13.84; H131 10.54 8.48 13.84; H132 14.26 5.30 13.84; H133 18.35 11.03 14.87; H134 3.82 1.51 14.87; H135 9.22 7.86 14.87; H136 12.95 4.68 14.87"}, "run_times": ["r²SCAN+rVV10 relaxation in VASP, after a rough warm-up in PBEsol (136 atoms): 896 s on 32 vCPUs (AMD EPYC).", "r²SCAN+rVV10 force constants and dipole derivatives by finite differences in VASP, after a rough warm-up in PBEsol, 7 runs (136 atoms): 2,244 to 6,668 s each on 32 vCPUs (AMD EPYC, Intel Xeon).", "rev-vdW-DF2 relaxation in VASP, after a rough warm-up in PBEsol (136 atoms): 1,098 s on 16 vCPUs (Intel Xeon).", "rev-vdW-DF2 force constants and dipole derivatives by finite differences in VASP, after a rough warm-up in PBEsol, 4 runs (136 atoms): 1,436 to 3,737 s each on 16 vCPUs (AMD EPYC, Intel Xeon).", "PBEsol relaxation in VASP, after a rough warm-up in PBEsol (136 atoms): 700 s on 16 vCPUs (AMD EPYC).", "PBEsol force constants and dipole derivatives by finite differences in VASP, after a rough warm-up in PBEsol, 4 runs (136 atoms): 1,015 to 4,607 s each on 16 vCPUs (AMD EPYC).", "PBEsol Born charges by perturbation theory in VASP, after a rough warm-up in PBEsol (136 atoms): 5,538 s on 16 vCPUs (AMD EPYC)."]}